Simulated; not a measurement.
{"formula": "NbRu4Ga3", "space_group": "Pmmm", "property": "plasma frequency and Fermi velocity", "method": {"name": "r²SCAN", "program": "The DFT code and BoltzTraP2 26.3.1", "known_error": "In our tests on 28 metals, its plasma frequencies missed the measured ones by 13% in the median and were mostly too high, most of all in the magnets Fe and FeSn, at 1.7 and 2.6 times the measured."}, "notes": ["BoltzTraP2 interpolated the bands from 784 irreducible k-points. The sums over the Fermi surface are at 300 K, without spin–orbit coupling. The plasma frequency is Drude's, unscreened. All electrons are taken to have one mean free path λ, which isn't calculated. Correlations that make electrons heavier are left out."], "structure": {"cell": {"a": 3.099, "b": 4.289, "c": 8.468}, "sites": [["Nb", "1a", 0, 0, 0], ["Ru", "1f", 0.5, 0.5, 0], ["Ru", "1h", 0.5, 0.5, 0.5], ["Ru", "2s", 0.5, 0, 0.2512], ["Ga", "1c", 0, 0, 0.5], ["Ga", "2r", 0, 0.5, 0.2526]], "relaxed_in": "r²SCAN", "starting_structure": "a calculated one from the Alexandria database"}, "values": {"plasma_frequency_eV": 4.35, "rms_fermi_velocity_1e5_m_per_s": 4.82, "resistivity_times_mean_free_path_1e-16_ohm_m2": 13.3, "lowest_plasma_frequency_eV": 3.45, "highest_plasma_frequency_eV": 5.29, "resistivity_times_mean_free_path_along_best_axis_1e-16_ohm_m2": 9.55, "resistivity_times_mean_free_path_along_worst_axis_1e-16_ohm_m2": 18.6}, "ground_state": {"method": "r²SCAN", "program": "dft", "energy_above_hull_meV_per_atom": 53, "magnetic_order": "none"}, "notes_on_the_results": {"notes": ["The plasma frequency is 5.29 eV along a, 4.11 along b and 3.45 along c, with a root mean square of 4.35. On their own k-mesh, these sums have 0.44 states per eV and atom at the Fermi level.", "The resistivity times λ is 9.55 × 10⁻¹⁶ Ω m² along a, 15.0 along b and 18.6 along c, with a harmonic mean of 13.3."]}, "run_times": {"this_property": ["r²SCAN single point with band energies (8 atoms, 420 k-points, bands at 120 k-points): 20 s on 4 vCPUs (AMD EPYC).", "r²SCAN single point with band energies, 4 runs (8 atoms, 420 k-points): from 8 s (bands at 318 k-points) to 15 s (bands at 320 k-points) on 16 vCPUs (AMD EPYC), summing to 46 s.", "BoltzTraP2, band interpolation and Boltzmann transport, 3 runs (8 atoms, 6 bands): from 6 s (120 irreducible k-points) to 10 s (784 irreducible k-points) on 4 vCPUs (AMD EPYC), summing to 22 s.", "Together these used 15 vCPU-minutes."]}}